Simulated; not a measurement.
{"subject": "Diffusion of one V adatom on Cu(111)", "series": ["Adatoms on Cu(111), in which the adatom changes", "V adatoms on metals' close-packed faces, in which the substrate's metal changes"], "substrate": "The cell has Cu₆₄ and one adatom, in 10.07 × 10.07 Å at 60°, and is 21.7 Å high. It was cut from the fcc crystal (a = 3.561 Å in r²SCAN+rVV10), with close-packed rows along x, and its lowest 32 atoms are held. The clean slab was relaxed in each semilocal method, also from one random shake, which found nothing lower by over 0.02 eV. No other reconstruction was tried, whatever the real face does.", "method": {"r²SCAN+rVV10": "Plane-wave PAW in the DFT code, with a cutoff of 450 eV (the middle of a smooth one), 3 × 3 k-points centred on Γ, Gaussian smearing of 0.15 eV extrapolated to zero, and a dipole correction. Spin is collinear, with a free moment. Each site and saddle is converged to 0.03 eV/Å on DFT's own forces, and each saddle's DFT curvature along its path is negative or nearly zero, unless a doubt says otherwise. Forces had an SCF tolerance of 1e-6 eV an atom, which is looser than the default. Each energy had the default, and the program's search for lower electronic states.", "PBEsol": "Converged in the same way at its own lattice constant (+0.1%), with a cutoff of 420 eV. Its points began at r²SCAN+rVV10's, and it had no search of its own for other sites or paths.", "RPBE": "Converged in the same way at its own lattice constant (+3.2%), with a cutoff of 420 eV. Its points began at r²SCAN+rVV10's, and it had no search of its own for other sites or paths.", "search": "The learned potential PET-OMat-S v1.0.0, corrected to this case's 9 r²SCAN+rVV10 points, proposed the structures. From 6 unlike places it found 2 sites and traced 1 path between sites, and 5 exchanges with one surface atom, of which DFT followed the lowest if it came within about 0.6 eV of the hops. Every energy here is DFT's, but which sites a saddle joins, and the stability of each point in other directions, rest on that corrected potential. An exchange that DFT didn't follow can still end far below the adatom's lowest site.", "left_out": "The energies have no zero-point or thermal part, and no spin–orbit coupling. The cell is neutral, and the surface has no defects but those named."}, "known_errors": ["Against 87 measured barriers on flat faces, mostly of metals, r²SCAN+rVV10's median error is 26% (0.08 eV), more often too high than too low, which misses our mark of 20%. Between cases that share an adatom or a substrate and differ by over 0.1 eV, it has the right order in 169 of 186 pairs, with a mean error of 47% of the mean difference. The measurements have errors too, and those of different laboratories sometimes differ severalfold. On the 67 that all three have, the median errors are 25% in r²SCAN+rVV10, 26% in PBEsol and 19% in RPBE.", "Against 26 measured adsorption energies of metal atoms, nearly all on metals, r²SCAN+rVV10's median error is 26% (0.53 eV; always guessing the measured median gives 15%), and it binds too strongly in 21. That misses our mark of 10%.", "A harder search from other starts, begun on another potential, was made for 24 random cases of this sort. It changed none of 31 barriers by over 0.03 eV, and 2 more had a value in only one of the searches. Rearranged structures are only met by chance, and it met one over 0.1 eV below the usual search's lowest in 1 of those cases. In one its lowest site was 1.6 eV (20%) higher.", "In 15 random cases on flat metals, two more layers with a finer k-mesh and more vacuum changed barriers by a mean of 0.01 eV (2% of their mean size) and at most 0.03 eV, and adsorption energies by a mean of 0.04 eV (1% or less of their mean size) and at most 0.14 eV. In 1 case the larger cell gave no barrier. In one more the two cells' lowest sites were unlike structures, 2.8 eV apart.", "In 11 random cases on flat metals, a wider cell changed barriers by a mean of 0.01 eV (3% of their mean size) and at most 0.07 eV, and adsorption energies by a mean of 0.04 eV (1% of their mean size) and at most 0.11 eV. In one more the two cells' lowest sites were unlike structures, 1.1 eV apart."], "meanings": "An adsorption energy is from the clean slab and the free atom, and is negative where the atom binds. A barrier for hopping is the highest saddle on the lowest route that was found from the adatom's lowest site to a copy of it, less that site's energy. A structure counts as rearranged, and not as a site, if an atom of the slab has left its place, or if the adatom lies over 2 Å below where it would touch the slab from above (by covalent radii).", "energies_eV": {"barrier for hopping, in the easiest direction": {"r²SCAN+rVV10": 0.037, "PBEsol": 0.02, "RPBE": 0.026}, "adsorption energy": {"r²SCAN+rVV10": -2.98, "PBEsol": -3.286, "RPBE": -2.513}}, "agreement_between_methods": ["The barrier for hopping spans 0.017 eV among these 3 methods, or 61% of their mean size.", "The adsorption energy spans 0.773 eV among these 3 methods, or 26% of their mean size.", "They agree on the sign of each energy that more than one of them gives."], "rates_per_second": {"about": "At 25, 100, 250 and 400 °C, for crossing one copy of that saddle from the site that its barrier counts from, by transition-state theory with no tunnelling or recrossing. Every method takes r²SCAN+rVV10's prefactors, which treat the adatom alone, on a held slab, as a quantum harmonic oscillator. The prefactors haven't been checked against measurements, and an error of 0.1 eV in a barrier changes a rate 49-fold at 25 °C and 5.6-fold at 400 °C.", "hopping, in the easiest direction": {"prefactor": "1.8e12, 1.8e12, 1.8e12, 1.8e12 (from vibrations of 2.3, 2.3 and 5.7 THz at the site, and 2.9 and 5.6 THz across the saddle)", "note": "The barrier is under 3 kT from 25 °C in r²SCAN+rVV10, PBEsol and RPBE. The motion is then no longer by separate hops, and the rate is only a scale.", "r²SCAN+rVV10": "4.2e11, 5.7e11, 7.9e11, 9.4e11", "PBEsol": "8.2e11, 9.6e11, 1.1e12, 1.3e12", "RPBE": "6.5e11, 8.0e11, 1.0e12, 1.1e12", "fastest_over_slowest": "1.9, 1.7, 1.5, 1.3"}}, "routes_in_r²SCAN+rVV10": {"barrier for hopping, in the easiest direction": "Routes of this height span the whole plane. On the corrected potential one of them has 2 moves, of 1.5 and 1.5 Å, and advances by (1.3, 2.2) Å."}, "sites_and_saddles_in_r²SCAN+rVV10": {"lowest site": {"place": "an fcc hollow (above no atom of the second layer)", "nearest_neighbours_A": "3 Cu at 2.49", "height_over_the_clean_slab's_outermost_atom_A": 1.96, "most_displaced_atom_of_the_slab": "Cu, by 0.06 Å", "adatom's_Bader_charge_e": 0.74, "adatom's_Hirshfeld_moment_muB": 3.26, "cell's_moment_muB": 3.56, "change_in_the_work_function_eV": -1.04, "atoms_around_the_adatom_A": "V 0.00 0.00 0.00; Cu 0.00 1.49 -2.00; Cu 1.29 -0.75 -2.00; Cu -1.29 -0.75 -2.00; Cu 2.50 1.44 -1.91; Cu -2.50 1.44 -1.91; Cu 0.00 -2.88 -1.91"}, "saddle of the hop": {"energy_over_the_lowest_site_eV": 0.037, "place": "a bridge", "nearest_neighbours_A": "1 Cu at 2.43, 1 Cu at 2.44, 1 Cu at 2.81, 1 Cu at 2.88", "height_over_the_clean_slab's_outermost_atom_A": 1.96, "most_displaced_atom_of_the_slab": "Cu, by 0.11 Å", "adatom's_Bader_charge_e": 0.73, "adatom's_Hirshfeld_moment_muB": 3.27, "cell's_moment_muB": 3.61, "change_in_the_work_function_eV": -1.02, "adatom's_rough_share_of_the_motion_along_the_path": 0.98, "atoms_around_the_adatom_A": "V 0.00 0.00 0.00; Cu -1.31 0.05 -2.05; Cu 1.35 0.05 -2.04; Cu 0.02 -2.08 -1.89; Cu 0.02 2.18 -1.89; Cu -2.50 -2.13 -1.94; Cu 2.54 -2.13 -1.94; Cu -2.50 2.23 -1.94; Cu 2.54 2.23 -1.94; Cu 0.02 -0.68 -4.02"}, "other site 1": {"energy_over_the_lowest_site_eV": 0.016, "place": "an hcp hollow (above an atom of the second layer)", "nearest_neighbours_A": "1 Cu at 2.47, 1 Cu at 2.49, 1 Cu at 2.50", "height_over_the_clean_slab's_outermost_atom_A": 1.95, "most_displaced_atom_of_the_slab": "Cu, by 0.07 Å", "adatom's_Bader_charge_e": 0.74, "adatom's_Hirshfeld_moment_muB": 3.24, "cell's_moment_muB": 3.55, "change_in_the_work_function_eV": -1.03, "atoms_around_the_adatom_A": "V 0.00 0.00 0.00; Cu -1.26 0.70 -2.00; Cu 1.34 0.70 -1.98; Cu 0.04 -1.54 -1.98; Cu 0.04 2.83 -1.90; Cu -2.46 -1.49 -1.91; Cu 2.54 -1.49 -1.91; Cu 0.04 -0.05 -4.01"}}, "clean_surface": {"work_function_eV": {"r²SCAN+rVV10": 4.93, "PBEsol": 4.93, "RPBE": 4.6}, "top_layer's_d_band_centre_from_the_Fermi_level_eV": {"r²SCAN+rVV10": {"Cu": -2.63}}}, "free_atom": {"moment_muB": {"r²SCAN+rVV10": 5.0, "PBEsol": 5.0, "RPBE": 5.0}, "has_fractional_occupations_in": ["PBEsol"], "note": "Each is that method's lowest state, while the real atom has 3 unpaired electrons (by ASE's table)."}, "run_times": ["r²SCAN+rVV10 relaxation of a bulk metal in the DFT code (1 atoms): 8 s on 8 vCPUs (AMD EPYC).", "r²SCAN+rVV10 relaxation of a clean slab (64 atoms): 268 s on 16 vCPUs (AMD EPYC).", "search for sites and paths on the learned potential PET-OMat-S v1.0.0 (65 atoms): 116 s on 8 vCPUs (AMD EPYC).", "r²SCAN+rVV10 single points that steer the search in the DFT code, 2 runs (65 atoms): 19 to 29 s each on one H100.", "search for sites and paths on the learned potential PET-OMat-S v1.0.0, corrected to the DFT points so far, 2 runs (65 atoms): 81 to 175 s each on 8 vCPUs (Intel Xeon).", "r²SCAN+rVV10 points that settle a minimum, and its search for lower states, in the DFT code, 2 runs (65 atoms): 38 to 58 s each on one H100.", "r²SCAN+rVV10 points that settle a saddle, and its search for lower states, in the DFT code (65 atoms): 87 s on one H100.", "r²SCAN+rVV10 single point of a clean slab, with the search for lower states, in the DFT code (64 atoms): 239 s on 16 vCPUs (AMD EPYC).", "r²SCAN+rVV10 states of a free atom in the DFT code (1 atoms): 68 s on 8 vCPUs (AMD EPYC).", "r²SCAN+rVV10 single points for the adatom's vibrations in the DFT code, 2 runs (65 atoms): 34 to 57 s each on one H100.", "PBEsol relaxation of a bulk metal in the DFT code (1 atoms): 7 s on 8 vCPUs (AMD EPYC).", "PBEsol relaxation of a clean slab, 2 runs (64 atoms): 11 to 136 s each on 16 vCPUs (AMD EPYC).", "PBEsol single point of a clean slab, with the search for lower states, in the DFT code (64 atoms): 141 s on 16 vCPUs (AMD EPYC).", "PBEsol states of a free atom in the DFT code (1 atoms): 22 s on 8 vCPUs (AMD EPYC).", "PBEsol points that settle a minimum, and its search for lower states, in the DFT code, 2 runs (65 atoms): 27 to 28 s each on one H100.", "PBEsol points that settle a saddle, and its search for lower states, in the DFT code (65 atoms): 43 s on one H100.", "RPBE relaxation of a bulk metal in the DFT code (1 atoms): 6 s on 8 vCPUs (AMD EPYC).", "RPBE relaxation of a clean slab, 2 runs (64 atoms): 14 to 157 s each on 16 vCPUs (AMD EPYC).", "RPBE single point of a clean slab, with the search for lower states, in the DFT code (64 atoms): 157 s on 16 vCPUs (AMD EPYC).", "RPBE states of a free atom in the DFT code (1 atoms): 31 s on 8 vCPUs (AMD EPYC).", "RPBE points that settle a minimum, and its search for lower states, in the DFT code, 2 runs (65 atoms): 26 to 33 s each on one H100.", "RPBE points that settle a saddle, and its search for lower states, in the DFT code (65 atoms): 41 s on one H100."]}